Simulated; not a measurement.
{"film": "TiSi2", "face": "C54-TiSi₂(131)", "precursor": "Ti(C6H6)2", "co_reactants": ["SiCl4", "H2"], "abbreviations": {"C6H6": "benzene, C6H6"}, "about": "A calculated cycle of thermal atomic layer deposition (ALD), in growth on one face of the film itself, so it says nothing of nucleation on another material. Its values are calculated, and use a measurement only where they say so. The precursor and the process may never have been tried, and volatility wasn't calculated. * marks an adsorbed species, (g) a gas and (s) a solid. Formulas show which atoms are joined, and no multiple bonds.", "caveat": "In rev-vdW-DF2's tests of this slab with Cl, CO and an adatom, a finer k-mesh than the energies' moved an energy of adsorption by up to 0.01 eV (0.8%), a wider cell (where the site was the same) by 0.008 eV (0.5%), and more held layers by 0.01 eV (0.7%), where the percentages are of those energies' mean size. By rev-vdW-DF2's static energies this ending would take up more Si even at the film's Si-poor limit, so a lone fragment here binds to a face that would probably be partly covered. The film is taken to be this form of the crystal, though it may grow in another, or be amorphous.", "series": ["Thermal ALD on C54-TiSi₂(131) with SiCl4 and then H2, in which the metal's precursor changes", "Thermal ALD on C54-TiSi₂(131) from Ti(C6H6)2, in which the co-reactant changes", "Thermal ALD from Ti(C6H6)2 and SiCl4 and then H2, in which the film or its face changes"], "conditions": "Ti(C6H6)2 at 10 Pa for 2 s, then SiCl4 at 100 Pa for 10 s, then H2 at 100 Pa for 10 s, each followed by 5 s in vacuum.", "method": {"slab": "The slab was cut from the crystal at rev-vdW-DF2's lattice (a = 4.805, b = 8.267, c = 8.541 Å), and is 7.5 Å thick, with its lowest 50% of atoms held and Si and Ti outermost. In rev-vdW-DF2 its surface energy is 10% above that of the lowest face that was tried, (111), at chemical potentials midway between those of the film's equilibria with its two neighbouring solids.", "dft": "Plane-wave PAW DFT in our DFT code. Each adsorbed fragment and each step was calculated alone on a slab about 11 to 14 Å wide. Learned potentials proposed poses and paths, and rev-vdW-DF2 gave the structures and the adsorbates' harmonic vibrations. r²SCAN+rVV10, optB88-vdW and RPBE are single points on those. optB88-vdW is close kin to rev-vdW-DF2, so their agreement shows little. RPBE has no dispersion, and can leave a molecule unbound on those structures, which acts as a false barrier to its landing, so its kinetics means little for bulky precursors.", "network": "The steps were listed by rule: the loss of each ligand, the scissions of small fragments, chosen transfers of H and of ligands, and the ways to volatile products. A step outside that list may be faster. A metal complex or silane that any of our cycles doses is taken only in the pose in which it lands, even where a step makes it on the face. Some have a form that is lower by 0.2 to about 2 eV, so such a step can be far too slow. A larger ligand breaks down only by the one or two routes that a rough search with the learned potential PET-MAD found easiest, and takes H in one order. That choice matters: for one Ru precursor, adding other cycles' carbon fragments cut the growth 7 to 600 times, and the precursor's own deposition thousands of times.", "rates": "Harmonic transition-state theory, on the adsorbates' own modes less a saddle's lowest, with those under 50 cm⁻¹ raised to that, and ideal gases with their full entropy. There's no tunnelling, and equivalent paths count once. Diffusion and a molecule's landing in its adsorbed state are assumed to have no barrier. An atom joins or leaves a solid, with no barrier, as a bare adatom. On a flat face a lone one usually lies well above the solid, so the last ligand may leave more easily at a real step or island. A metal atom can also do so with one of the face's O, as at a kink, and in a further run with one halogen. Either can give etching, which may or may not be real. Where DFT's layers of a compound film's own elements, or of Al or Zn, gather into islands, atoms also pass straight between those and the solids, which can speed etching as well as growth, though a step's values are a lone adatom's. Other atoms first have to leave theirs.", "simulation": "Our own mean-field rate equations, with 15 sites a nm² and nothing fitted to measurements, ran from the clean face for up to 100 cycles. Residues can go on building up for thousands, so even a growth that isn't marked as still changing may later fall, or stop. By-products never return, one with a metal, Si or B but no C or H leaves no faster than its vapour pressure in that functional allows (where it isn't also a reactant, and the calculated solids and 100 Pa of O2 can make it up; RPBE's is often many powers of ten above the others', and can give false etching), and the face keeps its structure. In a cycle, residues stay on top and block the face, and a solid that their chemical potentials favour is only noted. The precursor was also run by itself, on the steps that all its cycles on this face share, and once more with its metal's carbides, nitrides, oxides and phosphides free to grow and one atomic layer of the film within reach. Any carbon of its own can also become graphite, with no barrier, in a third such run, and in no other. In those three its own O, and its N except on a nitride, are crowded as its other fragments are. No other solid has a surface of its own, so the model can miss the growth of an oxide that ends a real window. The cycles ended sooner only where they repeated exactly, or were very slow to integrate. Any others are marked as still changing if their deposit varied by over 5% plus 0.005 atoms a nm² in the last 30, unless they swing. A swing's mean can depend on the time steps. The metal and each calculated compound of the film's two elements can grow, with no barrier to nucleation or to mixing, though a bare metal atom reaches a compound only through its pure solid, and one atomic layer of the earlier film can react in each cycle, or in the whole of a reactant's run by itself. Many windows rest on that depth. Si or B that nothing takes up stays adsorbed, so its dose limits itself by assumption. Bare foreign adatoms that are under 1e-20 a site name no solid, unless the face also holds islands of them, or bare carbon chains.", "crowding": "A fragment's binding weakens as in DFT's layers of it, or of one with the same two or more atoms other than H, and steeply beyond the densest, which a small cell can make too sharp for a large ligand. Any other, and NH3, is raised by the layer's spreading pressure times its van der Waals footprint, and if it's volatile by at most its binding. Any attraction in DFT's layers is left out, unless single atoms gather into islands. A gas with a calculated vapour pressure counts as volatile above 1e-4 Pa, a sharp switch that can itself start or stop the growth. Only this cycle's own layers lend their curves, so another cycle on this face may crowd the same fragment differently. A molecule that may lie on top of the layer takes almost no room, so one that evaporates slowly can pile up past a layer. A metal complex's saddle is raised as its reactants are, and any other by the mean of its two sides. There are no hydrogen bonds between unlike species, so NH3 and H2O are hindered too much. In 5678 of our rev-vdW-DF2 calculations of a fragment or a saddle in a layer of another, made after this rule was chosen, the mean rise was 0.52 eV, and 0.80 eV by this rule, whose mean error was 0.50 eV (77% of the rises' mean size). 40% of those layers were of O, CO, Cl or F, and 75% on pure metals. A full layer can jam, since a step's products need their whole size in it, which can give a false lack of growth. Growth can be very sensitive to those sizes: making one residue 7% smaller cut one cycle's a hundredfold, and giving fragments that differ only in H their own sizes, in place of one, moved some onsets by over 200 K, in several functionals alike. The model also assumes that H crowds only H, that bare metal atoms crowd only each other, that a co-reactant's own O, N, halogen, Si, B, Al or Zn species crowd only each other (but for O beside a halide or oxide precursor), and that all the rest crowd each other. In DFT's layers those groups do crowd each other. The assumption stands in for a real layer's defects and for reactions on top of it, so the groups' amounts can add up to more than a real face holds. One further run has a single group. Where a layer was calculated in two cells, and its lone fragment binds more strongly in the wider one than in the narrower, that gain is left out, as is any smaller repulsion."}, "checks_against_measurements": ["This model missed our pass mark against published processes (70% of each outcome right, and temperatures within 50 K, better than guessing their median and 75% in order). So did an earlier version, whose cases guided its changes. It ran at its own doses, on flat faces, and is fitted to no case, but wasn't built blind to any. Growth counted, self-limited or not, at any temperature that the paper tried, unless one foreign solid stayed favoured. The figures are rev-vdW-DF2's. Its new cases are too few for a pass. Of 6 processes that grew the metal, it grew it in 3, but all of those are just old cases with one more dose. In 6 that grew an oxide or a nitride, it grew no metal, but nothing else either. For 7 precursors, its temperatures of decomposition were a mean 219 K from the published ones (42% of the absolute temperature; +162 K with its sign), or 120 K (23%; +40 K) if their carbon can become graphite, against 85 K for guessing their median. Many of the published ones are only upper bounds, and one is disputed. On the old cases, which are no test of the changes, it grew the metal in 19 of the 24 that did (RPBE in 4, and rev-vdW-DF2 in 2 if every adsorbate crowds every other), and wrongly in 3 of the 11 that didn't. It was off by 78 K (16%; +58 K) in 18 lowest reported temperatures of growth, against 47 K for guessing, and by 267 K (50%; +255 K) in 8 of decomposition, or 126 K (24%; +37 K) with graphite, against 86 K. Temperatures outside 50 to 650 °C count as those ends, and without graphite 9 of the 15 precursors didn't decompose below 650 °C. Most of the processes that grew the metal burn the ligands of Ru, Rh or Ir, and none confirms the model's growth from a chloride, or of a silicide or an aluminide.", "The model also missed our pass mark on published processes for Co, Cu, Ni, Pt, W and four nitrides, with no silicide or aluminide among them. They were listed beforehand, but the model was then changed after runs on closely related cycles, and a few weren't calculated. In rev-vdW-DF2 it grew the metal in 13 of 15 that did (7 if every adsorbate crowds every other, and 4 in RPBE), though two of those were only a Cu precursor's own decomposition. The count stayed at 13 until more of nitrogen's steps were added, which made it 14, but that came after these results had been seen, so the gain is no test. It grew the metal in just 2 of 12 more that had been set aside as poorer tests. It grew a conducting nitride in 2 of 10 that did, and only from 450 °C. Of 28 that gave an oxide, another nitride or nothing, it wrongly grew the conductor in 11 (4 with that crowding), and nothing in 14. With O₂ or O₃ as the only co-reactant, all 12 processes of Co, Cu, Ni and W really gave oxides, but it gave the metal in 7. It was off by a mean 122 K (23% of the absolute temperature; +89 K with its sign) in 11 lowest reported temperatures of growth, most of all on the nitrides, against 79 K for guessing their median. In 11 temperatures of decomposition, many only bounds and none on Cu or Ni, it was off by 264 K (51%; +264 K), or 135 K (26%; +84 K) with graphite, against 66 K. Those figures count as 650 °C the 2 that didn't grow below that, and the 7 that didn't decompose (1 with graphite).", "Against the tabulated enthalpies of 26 whole reactions of 12 precursors (halides, carbonyls and RuO₄), for each molecule of precursor, the mean absolute error was 1.57 eV (47% of the mean size) in rev-vdW-DF2, 1.59 (47%) in r²SCAN+rVV10, 1.94 (57%) in optB88-vdW and 1.76 (52%) in RPBE. Every one was too far uphill in every method, so the methods' spread doesn't show this error. VASP repeated three of them in all but RPBE, and was a further 0.05 to 0.36 eV uphill (2% to 13% of the error). In rev-vdW-DF2, 93 differences between them of over 0.3 eV (5.1 on average) were 15% off, and 95% had the right sign. So rev-vdW-DF2 missed our pass mark (0.5 eV and 15%). For 3 that burn two precursors' ligands, the mean absolute error was 5.53 eV (8.9% of the mean size) in rev-vdW-DF2, 4.46 (7.1%) in r²SCAN+rVV10, 5.67 (9.1%) in optB88-vdW and 4.88 (7.8%) in RPBE. So rev-vdW-DF2 missed our pass mark (the same).", "Against 15 barriers of small molecules on Ru, Rh, Ir and NiAl, derived from measurements (three are those of functionals that match molecular beams, one of them RPBE), the mean absolute error was 0.41 eV (46% of the mean size) in rev-vdW-DF2, 0.50 (55%) in r²SCAN+rVV10, 0.35 (39%) in optB88-vdW and 0.16 (18%) in RPBE. On average rev-vdW-DF2 put the 7 from the gas 0.56 eV (77%) too low, the 5 splittings on the surface 0.29 eV (31%) too low and the 3 recombinations 0.28 eV (22%) too high. In rev-vdW-DF2, 29 differences between them of over 0.2 eV (0.87 on average) were 58% off, and 86% had the right sign. So rev-vdW-DF2 missed our pass mark (0.2 eV and 25%, with differences under 50% off and 85% right in sign). RPBE met it. Trends between faces are barely tested. No measured case had a halogen, a precursor or a large ligand, or was on Mo or a silicide.", "Against 9 binding energies of H, O and small molecules on Ru, Rh and Ir, derived from measurements, the mean absolute error was 0.33 eV (29% of the mean size) in rev-vdW-DF2, 0.49 (43%) in r²SCAN+rVV10, 0.33 (29%) in optB88-vdW and 0.29 (25%) in RPBE. In rev-vdW-DF2, all of them were too strong. RPBE's error is mostly that of NH₃ and two alkanes, which it binds too weakly or not at all. In rev-vdW-DF2, 7 differences between them of over 0.2 eV (0.61 on average) were 25% off, and 100% had the right sign. So rev-vdW-DF2 missed our pass mark (0.2 eV and 25%, with differences under 50% off and 85% right in sign). Trends between faces are barely tested. No measured case had a halogen, a precursor or a large ligand, or was on Mo or a compound."], "this_network": {"fragments": 69, "steps": {"with a saddle": 82, "with no saddle on their lowest proposed path": 1, "with an estimated top": 1, "dropped, since a fragment of theirs falls apart by itself": 2, "left out for want of a value": 1}, "layers": 13, "left_out": ["SiCl* + H* → HCl* + Si*"]}, "how_steps_are_given": "Each functional's list is the reaction energy and the barrier (electronic, in eV), and log10 of the rate constant per second at 200, 300 and 400 °C. All are for the bare face, and count from reactants that lie apart, so crowding changes them. A rate is the constant times each reactant's coverage, and a landing's is for one site at its dose's pressure. The bonds and the prefactor are rev-vdW-DF2's, and the prefactor goes with the electronic barrier at 300 °C. The lists of fastest steps rank only scissions, chosen transfers and desorption, and not additions or most other reverse steps, which may be faster.", "cycle": {"simulation": "rev-vdW-DF2's at 350 °C", "outcome": "self-limited growth, off the film's composition, with solid TiC favoured", "its last cycle's balance for each Ti atom, to two figures, without traces but with side reactions, which an endless supply of gas can make huge": "Ti(C6H6)2(g) + 15 H2(g) → Ti(s) + 0.28 C6H6(g) + 0.15 C2H4(g) + 0.049 C2H2(g) + 9.9 CH4(g)", "route": "One closed route along that cycle's net flows, for one unit of Ti. Others run beside it, so its net reaction needn't be the balance. On balance this route takes up no SiCl4.", "net": {"reaction": "Ti(C6H6)2(g) + 18 H2(g) → Ti(s) + 12 CH4(g)", "electronic energy, and free energy at 200, 300 and 400 °C with each gas at 1 bar, in eV": {"rev-vdW-DF2": [-12.61, -6.59, -5.91, -5.17], "r²SCAN+rVV10": [-14.31, -8.29, -7.62, -6.88], "optB88-vdW": [-12.52, -6.5, -5.82, -5.08], "RPBE": [-14.44, -8.42, -7.75, -7.01]}, "agreement": "The functionals agree on the sign at 300 °C, where they differ by up to 1.93 eV, or 28% of its mean size.", "by_other_methods": {"about": "Enthalpy at 298 K, partly from measurement. The gases and the solid's free atoms are in each method, in Gaussians, with rev-vdW-DF2's vibrations. The atoms condense by their elements' measured enthalpies of sublimation (CRC Handbook, 2000), and a compound forms from its elements in rev-vdW-DF2. It has no spin–orbit coupling, whose lowering of a heavy atom would put deposition further downhill. No rate or simulation uses it. Against the tabulated enthalpies of 12 reductions of gaseous halides and oxides by H₂, the mean absolute error was 0.46 eV (20% of the mean size) in ωB97M-V, 0.55 (23%) in ωB97M(2) and 0.35 (15%) in CCSD(T). So ωB97M-V missed our pass mark (0.5 eV and 15%). On the 26 reactions by which the slabs' methods were checked, the mean absolute error was 0.72 eV (21% of the mean size) in ωB97M-V, 0.85 (25%) in ωB97M(2) and 0.32 (9.4%) in CCSD(T). On the 3 that burn ligands, the mean absolute error was 1.68 eV (2.7% of the mean size) in ωB97M-V, 1.68 (2.7%) in ωB97M(2) and 0.32 (2.1%) in CCSD(T) (on the 1 that gave a value). No scored case had Rh or Ir.", "enthalpy_at_25_°C_eV": {"CCSD(T)": -11.01, "ωB97M-V": -12.42, "ωB97M(2)": -11.6}}}, "doses": [{"dose": "Ti(C6H6)2", "sum": "Ti(C6H6)2(g) → Ti(s) + 2 CHCHCC* + 4 H2(g) + 2 C2*", "steps": [{"step": "Ti(C6H6)2(g) → Ti(C6H6)2*", "rev-vdW-DF2": [-1.41, 0.0, 3.8, 3.7, 3.7], "r²SCAN+rVV10": [-1.49, 0.0, 3.8, 3.7, 3.7], "optB88-vdW": [-1.49, 0.0, 3.8, 3.7, 3.7], "RPBE": [-0.2, 0.0, 1.4, 1.3, 1.2]}, {"step": "Ti(C6H6)2* → Ti(cyclo[CCHCHCHCHCH])(C6H6)* + H*", "rev-vdW-DF2": [-1.54, 0.54, 7.1, 7.9, 8.4], "r²SCAN+rVV10": [-1.58, 0.6, 6.5, 7.3, 7.9], "optB88-vdW": [-1.58, 0.59, 6.6, 7.4, 8.0], "RPBE": [-0.92, 1.11, 1.1, 2.9, 4.1], "bonds_at_the_saddle": "C–H 1.69 Å", "log10_prefactor": 12.6}, {"step": "Ti(cyclo[CCHCHCHCHCH])(C6H6)* → Ti(C6H6)* + cyclo[CCHCHCHCHCH]*", "rev-vdW-DF2": [-0.38, 0.76, 4.7, 6.1, 7.1], "r²SCAN+rVV10": [-0.36, 0.83, 4.0, 5.5, 6.6], "optB88-vdW": [-0.24, 0.8, 4.3, 5.8, 6.8], "RPBE": [-0.13, 0.69, 5.4, 6.7, 7.6], "bonds_at_the_saddle": "Ti–C 3.13 Å", "log10_prefactor": 12.8}, {"step": "Ti(C6H6)* → Ti(cyclo[CCHCHCHCHCH])* + H*", "rev-vdW-DF2": [0.29, 0.98, 3.7, 5.3, 6.5], "r²SCAN+rVV10": [0.31, 0.98, 3.7, 5.3, 6.4], "optB88-vdW": [0.42, 1.0, 3.5, 5.1, 6.3], "RPBE": [0.64, 1.06, 2.8, 4.6, 5.8], "bonds_at_the_saddle": "C–H 1.75 Å", "log10_prefactor": 13.9}, {"step": "Ti(cyclo[CCHCHCHCHCH])* → Ti* + cyclo[CCHCHCHCHCH]*", "rev-vdW-DF2": [0.74, 1.7, -4.6, -1.5, 0.7], "r²SCAN+rVV10": [0.84, 1.79, -5.6, -2.3, 0.1], "optB88-vdW": [0.66, 1.59, -3.4, -0.5, 1.6], "RPBE": [0.83, 1.79, -5.6, -2.3, 0.0], "bonds_at_the_saddle": "Ti–C 2.29 Å", "log10_prefactor": 13.5}, {"step": "cyclo[CCHCHCHCHCH]* → cyclo[CCCHCHCHCH]* + H*", "times": "2", "rev-vdW-DF2": [0.2, 0.87, 5.4, 6.8, 7.8], "r²SCAN+rVV10": [0.16, 0.9, 5.1, 6.5, 7.5], "optB88-vdW": [0.18, 0.95, 4.6, 6.1, 7.1], "RPBE": [0.31, 1.02, 3.9, 5.5, 6.7], "bonds_at_the_saddle": "C–H 1.62 Å", "log10_prefactor": 14.4}, {"step": "cyclo[CCCHCHCHCH]* → cyclo[CCCCHCHCH]* + H*", "times": "2", "rev-vdW-DF2": [0.73, 1.26, 1.4, 3.5, 5.0], "r²SCAN+rVV10": [0.75, 1.37, 0.3, 2.6, 4.2], "optB88-vdW": [0.72, 1.39, 0.0, 2.4, 4.0], "RPBE": [0.71, 1.44, -0.5, 1.9, 3.6], "bonds_at_the_saddle": "C–H 1.82 Å", "log10_prefactor": 14.6}, {"step": "cyclo[CCCCHCHCH]* → CCHCHCHCC*", "times": "2", "rev-vdW-DF2": [-0.16, 1.16, 1.1, 3.2, 4.6], "r²SCAN+rVV10": [-0.22, 1.26, 0.1, 2.3, 3.9], "optB88-vdW": [-0.13, 1.26, 0.1, 2.3, 3.9], "RPBE": [0.07, 1.43, -1.7, 0.8, 2.6], "bonds_at_the_saddle": "C–C 1.99 Å", "log10_prefactor": 13.4}, {"step": "CCHCHCHCC* → CCCHCHCC* + H*", "times": "2", "rev-vdW-DF2": [0.3, 1.45, -0.4, 2.0, 3.7], "r²SCAN+rVV10": [0.43, 1.57, -1.7, 0.9, 2.8], "optB88-vdW": [0.43, 1.52, -1.1, 1.4, 3.2], "RPBE": [0.36, 1.58, -1.7, 0.9, 2.7], "bonds_at_the_saddle": "C–H 1.55 Å", "log10_prefactor": 14.8}, {"step": "CCCHCHCC* → CHCHCC* + C2*", "times": "2", "rev-vdW-DF2": [0.14, 1.74, -4.9, -1.7, 0.5], "r²SCAN+rVV10": [0.08, 1.78, -5.4, -2.1, 0.2], "optB88-vdW": [0.1, 1.69, -4.5, -1.3, 0.9], "RPBE": [0.11, 1.74, -5.0, -1.8, 0.5], "bonds_at_the_saddle": "C–C 2.26 Å", "log10_prefactor": 13.6}, {"step": "2 H* → H2*", "times": "4", "rev-vdW-DF2": [0.09, 0.53, 7.7, 8.7, 9.4], "r²SCAN+rVV10": [0.08, 0.51, 8.0, 8.9, 9.5], "optB88-vdW": [0.07, 0.58, 7.2, 8.2, 9.0], "RPBE": [0.02, 0.5, 8.0, 8.9, 9.6], "bonds_at_the_saddle": "H–H 1.12 Å", "log10_prefactor": 13.3}, {"step": "H2* → H2(g)", "times": "4", "rev-vdW-DF2": [0.39, 0.39, 10.4, 10.9, 11.3], "r²SCAN+rVV10": [0.43, 0.43, 9.9, 10.5, 11.0], "optB88-vdW": [0.38, 0.38, 10.4, 11.0, 11.3], "RPBE": [0.17, 0.17, 12.7, 12.8, 12.9], "log10_prefactor": 14.3}, {"step": "Ti* → Ti(s)", "reaction_energy_eV": {"rev-vdW-DF2": -0.28, "r²SCAN+rVV10": -0.21, "optB88-vdW": -0.27, "RPBE": -0.27}}]}, {"dose": "H2", "sum": "2 CHCHCC* + 22 H2(g) + 2 C2* → 12 CH4(g)", "steps": [{"step": "CHCHCC* → C2H2* + C2*", "times": "2", "rev-vdW-DF2": [0.08, 1.79, -4.4, -1.2, 1.0], "r²SCAN+rVV10": [-0.08, 1.83, -4.8, -1.6, 0.7], "optB88-vdW": [0.08, 1.83, -4.9, -1.6, 0.7], "RPBE": [0.06, 1.88, -5.3, -2.0, 0.4], "bonds_at_the_saddle": "C–C 2.10 Å", "log10_prefactor": 14.5}, {"step": "H2(g) → H2*", "times": "22", "rev-vdW-DF2": [-0.39, 0.0, 5.8, 5.7, 5.7], "r²SCAN+rVV10": [-0.43, 0.0, 5.8, 5.7, 5.7], "optB88-vdW": [-0.38, 0.0, 5.8, 5.7, 5.7], "RPBE": [-0.17, 0.0, 5.8, 5.7, 5.7]}, {"step": "H2* → 2 H*", "times": "22", "rev-vdW-DF2": [-0.09, 0.43, 8.0, 8.7, 9.1], "r²SCAN+rVV10": [-0.08, 0.42, 8.2, 8.8, 9.2], "optB88-vdW": [-0.07, 0.51, 7.2, 8.0, 8.5], "RPBE": [-0.02, 0.48, 7.6, 8.3, 8.8], "bonds_at_the_saddle": "H–H 1.12 Å", "log10_prefactor": 12.5}, {"step": "C2H2* → 2 CH*", "times": "6", "rev-vdW-DF2": [-0.04, 1.14, 2.0, 4.0, 5.4], "r²SCAN+rVV10": [-0.25, 1.14, 2.0, 4.0, 5.4], "optB88-vdW": [-0.15, 1.13, 2.1, 4.0, 5.4], "RPBE": [0.13, 1.25, 0.9, 3.1, 4.6], "bonds_at_the_saddle": "C–C 2.20 Å", "log10_prefactor": 14.0}, {"step": "C2* + H* → CHC*", "times": "4", "rev-vdW-DF2": [-0.15, 0.78, 5.1, 6.6, 7.6], "r²SCAN+rVV10": [-0.16, 0.83, 4.6, 6.1, 7.2], "optB88-vdW": [-0.17, 0.81, 4.7, 6.2, 7.3], "RPBE": [-0.21, 0.79, 5.0, 6.5, 7.5], "bonds_at_the_saddle": "C–H 1.62 Å", "log10_prefactor": 13.4}, {"step": "CHC* + H* → CH2C*", "times": "4", "rev-vdW-DF2": [-0.49, 0.59, 6.8, 7.9, 8.7], "r²SCAN+rVV10": [-0.53, 0.59, 6.7, 7.9, 8.7], "optB88-vdW": [-0.55, 0.59, 6.8, 7.9, 8.7], "RPBE": [-0.68, 0.53, 7.4, 8.5, 9.2], "bonds_at_the_saddle": "C–H 1.72 Å", "log10_prefactor": 13.1}, {"step": "CH2C* + H* → CH2CH*", "times": "4", "rev-vdW-DF2": [-0.22, 0.53, 8.0, 8.9, 9.6], "r²SCAN+rVV10": [-0.28, 0.55, 7.8, 8.8, 9.5], "optB88-vdW": [-0.22, 0.58, 7.5, 8.5, 9.3], "RPBE": [-0.25, 0.54, 7.9, 8.9, 9.5], "bonds_at_the_saddle": "C–H 1.68 Å", "log10_prefactor": 13.6}, {"step": "CH2CH* → C2H2* + H*", "times": "4", "rev-vdW-DF2": [0.13, 0.69, 6.6, 7.7, 8.5], "r²SCAN+rVV10": [0.15, 0.69, 6.6, 7.7, 8.5], "optB88-vdW": [0.13, 0.73, 6.2, 7.3, 8.2], "RPBE": [0.15, 0.8, 5.4, 6.7, 7.6], "bonds_at_the_saddle": "C–H 1.49 Å", "log10_prefactor": 13.8}, {"step": "CH* + H* → CH2*", "times": "12", "rev-vdW-DF2": [-0.16, 0.63, 6.7, 7.8, 8.7], "r²SCAN+rVV10": [-0.13, 0.75, 5.5, 6.8, 7.8], "optB88-vdW": [-0.1, 0.73, 5.7, 7.0, 8.0], "RPBE": [-0.25, 0.57, 7.4, 8.4, 9.2], "bonds_at_the_saddle": "C–H 1.66 Å", "log10_prefactor": 13.4}, {"step": "CH2* + H* → CH3*", "times": "12", "rev-vdW-DF2": [-0.02, 0.78, 4.4, 5.9, 6.9], "r²SCAN+rVV10": [-0.04, 0.8, 4.1, 5.7, 6.7], "optB88-vdW": [-0.06, 0.77, 4.5, 5.9, 7.0], "RPBE": [-0.19, 0.7, 5.2, 6.6, 7.5], "bonds_at_the_saddle": "C–H 1.67 Å", "log10_prefactor": 12.7}, {"step": "CH3* + H* → CH4*", "times": "12", "rev-vdW-DF2": [-0.33, 0.63, 7.4, 8.5, 9.3], "r²SCAN+rVV10": [-0.35, 0.66, 7.1, 8.3, 9.1], "optB88-vdW": [-0.35, 0.63, 7.4, 8.5, 9.4], "RPBE": [-0.51, 0.54, 8.4, 9.3, 10.0], "bonds_at_the_saddle": "C–H 1.75 Å", "log10_prefactor": 14.1}, {"step": "CH4* → CH4(g)", "times": "12", "rev-vdW-DF2": [0.44, 0.44, 9.9, 10.6, 11.0], "r²SCAN+rVV10": [0.51, 0.51, 9.2, 10.0, 10.5], "optB88-vdW": [0.46, 0.46, 9.8, 10.4, 10.9], "RPBE": [0.04, 0.04, 13.0, 13.1, 13.1], "log10_prefactor": 14.5}]}]}, "competing_reactions": {"fastest_steps_of_each_reactant_and_ligand": {"Ti(C6H6)2*": [{"step": "Ti(C6H6)2* → Ti(cyclo[CCHCHCHCHCH])(C6H6)* + H*", "values": "as above"}, {"step": "Ti(C6H6)2* → Ti(C6H6)* + C6H6*", "rev-vdW-DF2": [-2.03, 0.56, 6.2, 7.1, 7.8], "r²SCAN+rVV10": [-2.06, 0.59, 5.9, 6.9, 7.6], "optB88-vdW": [-1.97, 0.55, 6.3, 7.2, 7.9], "RPBE": [-1.34, 1.08, 0.6, 2.6, 3.9], "bonds_at_the_saddle": "Ti–C 2.32 Å", "log10_prefactor": 12.0}, {"step": "Ti(C6H6)2* → Ti(C6H6)2(g)", "rev-vdW-DF2": [1.41, 1.41, 2.4, 4.8, 6.5], "r²SCAN+rVV10": [1.49, 1.49, 1.6, 4.2, 6.0], "optB88-vdW": [1.49, 1.49, 1.6, 4.2, 5.9], "RPBE": [0.2, 0.2, 13.0, 13.1, 13.1], "log10_prefactor": 17.3}], "SiCl4*": [{"step": "SiCl4* → SiCl3* + Cl*", "rev-vdW-DF2": [-2.53, 0.11, 12.2, 12.4, 12.5], "r²SCAN+rVV10": [-2.41, 0.28, 10.4, 10.9, 11.2], "optB88-vdW": [-2.5, 0.1, 12.3, 12.5, 12.6], "RPBE": [-2.22, 0.2, 11.2, 11.6, 11.8], "bonds_at_the_saddle": "Si–Cl 2.24 Å", "log10_prefactor": 13.3}, {"step": "SiCl4* → SiCl4(g)", "rev-vdW-DF2": [0.8, 0.8, 7.9, 9.2, 10.1], "r²SCAN+rVV10": [0.83, 0.83, 7.6, 9.0, 9.9], "optB88-vdW": [0.89, 0.89, 6.9, 8.4, 9.4], "RPBE": [-0.18, 0.0, 13.0, 13.1, 13.1], "log10_prefactor": 16.2}], "H2*": [{"step": "H2* → H2(g)", "values": "as above"}, {"step": "H2* → 2 H*", "values": "as above"}], "C6H6*": [{"step": "C6H6* → C6H6(g)", "rev-vdW-DF2": [1.46, 1.46, 2.0, 4.5, 6.3], "r²SCAN+rVV10": [1.47, 1.47, 1.9, 4.4, 6.2], "optB88-vdW": [1.42, 1.42, 2.4, 4.9, 6.6], "RPBE": [0.1, 0.1, 13.0, 13.1, 13.1], "log10_prefactor": 17.4}, {"step": "C6H6* → cyclo[CCHCHCHCHCH]* + H*", "rev-vdW-DF2": [0.11, 1.37, -0.1, 2.1, 3.7], "r²SCAN+rVV10": [0.12, 1.45, -0.9, 1.5, 3.2], "optB88-vdW": [0.15, 1.47, -1.2, 1.3, 3.0], "RPBE": [0.29, 1.57, -2.2, 0.4, 2.3], "bonds_at_the_saddle": "C–H 1.67 Å", "log10_prefactor": 14.2}]}, "the_precursor_alone": {"about": "One dose and purge of the precursor on the clean face at 400 °C, in rev-vdW-DF2's simulation.", "gases_given_off_less_taken_up_per_nm2": {"H2(g)": 6.0, "Ti(C6H6)2(g)": -1.6, "C6H6(g)": 0.32, "C2H2(g)": 0.07}, "left_on_each_nm2": {"C2*": 3.3, "Si*": 3.1, "CHCHCC*": 1.9, "CCCHCHCC*": 0.35, "CCHC*": 0.11}, "one_of_its_routes": "TiSi2(s) + Ti(C6H6)2(g) → 2 TiSi(s) + 2 CCCHCHCC* + 4 H2(g)", "steps": [{"step": "Ti(C6H6)2(g) → Ti(C6H6)2*", "values": "as above"}, {"step": "Ti(C6H6)2* → Ti(cyclo[CCHCHCHCHCH])(C6H6)* + H*", "values": "as above"}, {"step": "Ti(cyclo[CCHCHCHCHCH])(C6H6)* → Ti(C6H6)* + cyclo[CCHCHCHCHCH]*", "values": "as above"}, {"step": "Ti(C6H6)* → Ti(cyclo[CCHCHCHCHCH])* + H*", "values": "as above"}, {"step": "Ti(cyclo[CCHCHCHCHCH])* → Ti* + cyclo[CCHCHCHCHCH]*", "values": "as above"}, {"step": "cyclo[CCHCHCHCHCH]* → cyclo[CCCHCHCHCH]* + H*", "times": "2", "values": "as above"}, {"step": "cyclo[CCCHCHCHCH]* → cyclo[CCCCHCHCH]* + H*", "times": "2", "values": "as above"}, {"step": "cyclo[CCCCHCHCH]* → CCHCHCHCC*", "times": "2", "values": "as above"}, {"step": "CCHCHCHCC* → CCCHCHCC* + H*", "times": "2", "values": "as above"}, {"step": "2 H* → H2*", "times": "4", "values": "as above"}, {"step": "H2* → H2(g)", "times": "4", "values": "as above"}, {"step": "Ti* → Ti(s)", "values": "as above"}, {"step": "TiSi2(s) → TiSi(s) + Si*", "times": "2", "reaction_energy_eV": {"rev-vdW-DF2": -0.51, "r²SCAN+rVV10": -0.6, "optB88-vdW": -0.61, "RPBE": -0.53}}, {"step": "1/2 Ti(s) + Si* → 1/2 TiSi2(s)", "times": "2", "reaction_energy_eV": {"rev-vdW-DF2": -0.21, "r²SCAN+rVV10": -0.22, "optB88-vdW": -0.13, "RPBE": -0.18}}]}, "by_thermodynamics": {"about": "Each reactant's most favourable overall reaction by itself or with the film, whatever its rate, among the calculated solids and this network's gases, by rev-vdW-DF2's free energy at 300 °C.", "Ti(C6H6)2": {"reaction": "11/3 TiSi2(s) + Ti(C6H6)2(g) → 22/3 SiC(s) + 14/3 TiC(s) + 6 H2(g)", "electronic energy, and free energy at 200, 300 and 400 °C with each gas at 1 bar, in eV": {"rev-vdW-DF2": [-7.34, -10.82, -11.26, -11.71], "r²SCAN+rVV10": [-8.46, -11.94, -12.38, -12.83], "optB88-vdW": [-8.57, -12.06, -12.5, -12.94], "RPBE": [-3.39, -6.87, -7.31, -7.76]}, "agreement": "The functionals agree on the sign at 300 °C, where they differ by up to 5.19 eV, or 48% of its mean size."}, "SiCl4": {"reaction": "TiSi2(s) + SiCl4(g) → 3 Si(s) + TiCl4(g)", "electronic energy, and free energy at 200, 300 and 400 °C with each gas at 1 bar, in eV": {"rev-vdW-DF2": [-0.27, -0.35, -0.36, -0.38], "r²SCAN+rVV10": [-0.23, -0.3, -0.32, -0.34], "optB88-vdW": [-0.7, -0.78, -0.79, -0.81], "RPBE": [-0.36, -0.43, -0.45, -0.47]}, "agreement": "The functionals agree on the sign at 300 °C, where they differ by up to 0.47 eV, or 98% of its mean size."}, "H2": "none"}, "decomposition_in_the_gas": {"method": "Single points in Gaussian bases in our DFT code, on PBE0-D3(BJ) structures, for the single steps that a search with the learned potential OrbMol-v2 found likeliest. Saddles have transition-state theory's rates, and bonds that break without one a ceiling, from rejoining at every collision. The rates are for 10 Pa of the vapour in 100 Pa of N2, and are forward ones alone, so less is lost where the products rejoin. Surfaces, chains and routes of several steps aren't counted, and can be far faster. Against 5 measured rates of silanes' and aluminium alkyls' eliminations at high pressure, the rates were off by a mean factor of 18.1 in ωB97M-V, 19.8 in PBE0-D3(BJ) and 86.0 in r²SCAN-D4. As free-energy barriers, in ωB97M-V, 8 differences between them of over 0.2 eV (0.68 on average) were 29% off, and 100% had the right sign. So ωB97M-V missed our pass mark (tenfold, with differences under 50% off and 85% right in sign). No transition metal's rate was checked, nor the slowing at low pressure. These rates aren't in the simulation.", "Ti(C6H6)2": {"fastest_at_400_°C": "Ti(C6H6)2 → Ti(C6H6) + C6H6", "doubts": ["Some of these results are doubtful; see the notes after them."], "log10 of a ceiling on the calculated channels' forward rate per second at 200, 300 and 400 °C": {"ωB97M-V": [-10.7, -5.3, -1.5], "PBE0-D3(BJ)": [-13.1, -7.3, -3.2], "r²SCAN-D4": [-14.2, -8.2, -4.0], "ωB97M(2)": [-18.5, -11.7, -7.0], "CCSD(T)": [-18.9, -12.1, -7.3]}, "notes_on_the_results": {"doubts": ["The fastest channel, Ti(C6H6)2 → Ti(C6H6) + C6H6, needs a change of spin, so its real rate may be lower by many powers of ten.", "ωB97M-V's energy of Ti(C6H6)2 → Ti(C6H6) + C6H6 is 75 kJ/mol below CCSD(T)'s 360 (both electronic), so the main value is unsure.", "The energy of Ti(C6H6)2 → Ti(C6H6) + C6H6 by ωB97M(2) lies 39 kJ/mol outside the other functionals' 286 to 318 (all electronic). Either side may be wrong."]}}, "SiCl4": {"fastest_at_400_°C": "SiCl4 → SiCl3 + Cl", "log10 of a ceiling on the calculated channels' forward rate per second at 200, 300 and 400 °C": {"ωB97M-V": [-33.7, -25.2, -19.3], "PBE0-D3(BJ)": [-31.8, -23.6, -18.0], "r²SCAN-D4": [-31.6, -23.5, -17.9], "ωB97M(2)": [-33.3, -24.9, -19.1], "CCSD(T)": [-32.7, -24.4, -18.6]}}, "H2": {"fastest_at_400_°C": "H2 → 2 H", "log10 of a ceiling on the calculated channels' forward rate per second at 200, 300 and 400 °C": {"ωB97M-V": [-39.8, -31.6, -25.8], "PBE0-D3(BJ)": [-38.0, -30.1, -24.5], "r²SCAN-D4": [-39.4, -31.3, -25.6], "ωB97M(2)": [-39.8, -31.6, -25.8], "CCSD(T)": [-40.2, -31.9, -26.1]}}}}, "simulated_growth": {"about": "Simulated every 25 °C. Growth is the metal's atoms a nm² in the last cycle, and counts from 0.15. It's unlimited, as in chemical vapour deposition, if it's over 30 or if a dose of the precursor by itself still deposits over a quarter as much after 200 to 1,900 s of it, on the shared steps, which lack any traps or routes that this cycle's add. That deposit may then still be changing, by tenfold or more. What one reactant deposits otherwise is named at about that share, and etching is a net loss of the metal. Such rates assume an endless supply of gas. Self-limited growth needn't be saturated, since the cycle may clear the residues that stop a reactant by itself. A window is where growth is self-limited, the metal's share of the deposit is within 9 at.% of the film's, the precursor doesn't go on depositing with its residues, and no foreign solid is named. One is named only if it's favoured at the end of every dose (in unlimited growth, of the precursor's), among the elements and the incomplete set of compounds, nearly all binary, that were calculated. The face also has to hold over one atom a nm² of each of its foreign elements, even if only in whole ligands, so a solid may be favoured within a window too. Of several, the one that gains most for each of its atoms is named, though another may be more stable. All four functionals put every checked deposition from a halide, a carbonyl or RuO4 too far uphill, by about half of its enthalpy's mean size, so a lack of growth, or etching, may be false even where they agree.", "doubt": "The precursor's carbon has no sink in the model's main runs, so any that stays shuts the face, and limits the growth by assumption. A lack of deposition by the precursor alone, or a window's upper end, is therefore no sign that it's stable. In the other limit, if its carbon can also become graphite with no barrier, which may be too easy, the precursor alone first goes on depositing at 325 °C in rev-vdW-DF2. Only bare C atoms and chains become graphite, so any other fragments can jam the face, and delay that by over 100 K. ", "rev-vdW-DF2": {"outcomes": {"50 °C": "no growth of TiSi2", "75 to 200 °C": "no growth of TiSi2, with solid TiC favoured", "225 to 275 °C": "no growth of TiSi2, with solid SiC favoured", "300 to 350 °C": "self-limited growth, off the film's composition, with solid TiC favoured", "375 to 425 °C": "self-limited growth, off the film's composition", "450 °C": "self-limited growth, with solid TiC favoured", "475 °C": "no growth of TiSi2, with solid TiC favoured", "500 °C": "etching, with solid TiC favoured", "525 to 550 °C": "etching, with solid SiC favoured", "575 to 650 °C": "etching, with solid C favoured; a dose converts or removes nearly all of the main solid within reach, so the amounts may depend on that assumed depth"}, "°C": [100, 150, 200, 250, 300, 350, 400], "Ti in a cycle": [0, 0, 0, 0.055, 0.17, 1.4, 1.6], "Si in a cycle": [0, 0, 0.0086, 0.11, 0, 0, 0], "Ti from the precursor alone, with no sink for its carbon": [0, 0, 0, 0.01, 0, 0, 0], "Ti from the precursor alone, if its residues can form solids, and its carbon graphite, with no barrier": [0, 0, 0, 0.011, 0.0072, 1.5, 2.9], "still_changing_in_the_last_cycle": "200, 250 and 300 °C", "earlier_cycles_that_did_grow_where_the_last_doesn't,_if_ten_or_more": {"275 °C": 20}, "C left in broken ligands by its first dose": [12, 16, 17, 17, 17, 17, 17], "at_275_°C_where_the_cycles_give_no_growth": {"left_on_each_nm2": {"Si*": 5.7, "CHCHCC*": 3.4, "TiCl3*": 0.89, "SiCl2*": 0.68}, "most_limiting_step": "None was confirmed. Making CHCHCC* → C2H2* + C2* ten times faster both ways raises the growth a few cycles later from 0.088 to 0.28, the most of 30 tried that pile up no residue, but that gain fades. Over the last 20 of 200 more cycles the mean growth is 0.045 with that haste, and 0.088 without. No other step was followed so long."}}, "r²SCAN+rVV10": {"outcomes": {"50 to 75 °C": "no growth of TiSi2", "100 to 275 °C": "no growth of TiSi2, with solid SiC favoured", "300 to 375 °C": "self-limited growth, off the film's composition, with solid TiC favoured", "400 to 475 °C": "self-limited growth, off the film's composition", "500 to 525 °C": "self-limited growth, off the film's composition; a dose converts or removes nearly all of the main solid within reach, so the amounts may depend on that assumed depth", "550 to 650 °C": "self-limited growth"}, "°C": [100, 150, 200, 250, 300, 350, 400], "Ti in a cycle": [0, 0, 0, 0.017, 0.17, 0.86, 1.5], "Si in a cycle": [0, 0, 0, 0.015, 0.16, 0, 0], "Ti from the precursor alone, with no sink for its carbon": [0, 0, 0, 0, 0.018, 0, 0], "Ti from the precursor alone, if its residues can form solids, and its carbon graphite, with no barrier": [0, 0, 0, 0, 0.029, 0.26, 2.5], "still_changing_in_the_last_cycle": "50 and 275 °C", "C left in broken ligands by its first dose": [12, 17, 17, 17, 17, 17, 17], "at_275_°C_where_the_cycles_give_no_growth": {"left_on_each_nm2": {"SiCl2*": 3.0, "CHCHCC*": 2.1, "Si*": 1.4, "Ti(cyclo[CCHCHCHCHCH])*": 1.2}, "most_limiting_step": "None was confirmed. Making Ti(cyclo[CCHCHCHCHCH])* → Ti* + cyclo[CCHCHCHCHCH]* ten times faster both ways raises the growth a few cycles later from 0.055 to 0.17, the most of 28 tried that pile up no residue, but that gain fades. Over the last 20 of 200 more cycles the mean growth is 0.011 with that haste, and 0.021 without. No other step was followed so long."}}, "optB88-vdW": {"outcomes": {"50 °C": "no growth of TiSi2", "75 to 200 °C": "no growth of TiSi2, with solid SiC favoured", "225 to 250 °C": "no growth of TiSi2, with solid TiC favoured", "275 °C": "no growth of TiSi2, with solid SiC favoured", "300 °C": "self-limited growth, off the film's composition, with solid SiC favoured", "325 °C": "self-limited growth, off the film's composition, with solid TiC favoured", "350 to 425 °C": "self-limited growth, off the film's composition", "450 to 475 °C": "self-limited growth, off the film's composition, with solid SiC favoured; a dose converts or removes nearly all of the main solid within reach, so the amounts may depend on that assumed depth", "500 to 550 °C": "etching, with solid SiC favoured", "575 to 650 °C": "etching, with solid C favoured; a dose converts or removes nearly all of the main solid within reach, so the amounts may depend on that assumed depth"}, "°C": [100, 150, 200, 250, 300, 350, 400], "Ti in a cycle": [0, 0, 0.013, 0, 0.27, 1.6, 1.8], "Si in a cycle": [0, 0, 0.0082, 0, 0.29, 0, 0], "Ti from the precursor alone, with no sink for its carbon": [0, 0, 0, 0.0064, 0, 0, 0], "Ti from the precursor alone, if its residues can form solids, and its carbon graphite, with no barrier": [0, 0, 0, 0.012, 0, 1.4, 3.1], "still_changing_in_the_last_cycle": "225 to 250 and 300 °C", "earlier_cycles_that_did_grow_where_the_last_doesn't,_if_ten_or_more": {"250 °C": 57, "275 °C": 21}, "C left in broken ligands by its first dose": [10, 12, 15, 17, 16, 16, 16], "at_275_°C_where_the_cycles_give_no_growth": {"left_on_each_nm2": {"Si*": 4.0, "CHCHCC*": 3.9, "TiCl3*": 1.4, "SiCl2*": 0.74}, "most_limiting_step": "CHCHCC* → C2H2* + C2*, in the dose and purge of H2. Its barrier on the bare face is 1.83 eV. Made ten times faster both ways, it raises the growth a few cycles later from 0.095 to 0.56, the most of 28 tried that pile up no residue. Over the last 20 of 200 more cycles the mean growth is 0.54 with that haste, and 0.096 without."}}, "RPBE": {"outcomes": {"50 to 650 °C": "no growth of TiSi2"}, "°C": [100, 150, 200, 250, 300, 350, 400], "Ti in a cycle": [0, 0, 0, 0, 0, 0, 0], "Si in a cycle": [0, 0, 0, 0, 0, 0, 0], "Ti from the precursor alone, with no sink for its carbon": [0, 0, 0, 0, 0, 0, 0], "Ti from the precursor alone, if its residues can form solids, and its carbon graphite, with no barrier": [0, 0, 0, 0, 0, 0, 0], "C left in broken ligands by its first dose": [0, 0, 0, 0, 0, 0, 0], "at_400_°C_where_the_cycles_give_no_growth": {"left_on_each_nm2": {"Si*": 3.3}}}, "rev-vdW-DF2, if every adsorbate crowds every other": {"50 °C": "no growth of TiSi2", "75 to 100 °C": "no growth of TiSi2, with solid SiC favoured", "125 to 175 °C": "no growth of TiSi2, with solid TiC favoured", "200 °C": "no growth of TiSi2, with solid C favoured", "225 to 275 °C": "no growth of TiSi2, with solid TiC favoured", "300 °C": "no growth of TiSi2, with solid C favoured", "325 to 350 °C": "no growth of TiSi2, with solid TiC favoured", "375 °C": "no growth of TiSi2, with solid C favoured", "400 to 425 °C": "no growth of TiSi2, with solid TiC favoured", "450 to 550 °C": "no growth of TiSi2, with solid C favoured", "575 to 600 °C": "no growth of TiSi2, with solid TiC favoured", "625 °C": "no growth of TiSi2", "650 °C": "etching"}, "rev-vdW-DF2, if a metal atom can join or leave the film with one halogen, as at a kink": {"50 °C": "no growth of TiSi2", "75 to 150 °C": "no growth of TiSi2, with solid TiC favoured", "175 to 225 °C": "no growth of TiSi2, with solid SiC favoured", "250 to 275 °C": "no growth of TiSi2, with solid TiC favoured", "300 to 350 °C": "self-limited growth, off the film's composition, with solid TiC favoured", "375 to 425 °C": "self-limited growth, off the film's composition", "450 °C": "self-limited growth, with solid TiC favoured", "475 °C": "self-limited growth, with solid SiC favoured", "500 °C": "no growth of TiSi2, with solid SiC favoured", "525 to 575 °C": "etching, with solid SiC favoured", "600 to 650 °C": "etching, with solid C favoured; a dose converts or removes nearly all of the main solid within reach, so the amounts may depend on that assumed depth"}}, "one_simulated_cycle": {"about": "Cycle 100 of rev-vdW-DF2's simulation at 350 °C, on each nm². Only the largest amounts are given.", "doses": [{"dose": "Ti(C6H6)2", "gases_given_off_less_taken_up": {"H2(g)": 3.9, "Ti(C6H6)2(g)": -1.4, "C6H6(g)": 0.24}, "left_after_its_purge": {"TiCl2*": 3.4, "Ti*": 1.9, "C2*": 1.8, "CHCHCC*": 1.5, "Ti(cyclo[CCHCHCHCHCH])*": 0.96, "CCCHCHCC*": 0.27}, "change_in_solids": {"Ti(s)": 0.49}}, {"dose": "SiCl4", "gases_given_off_less_taken_up": {"H2(g)": 1.0, "Ti(C6H6)2(g)": 0.021, "C2H2(g)": 0.0077}, "left_after_its_purge": {"TiCl2*": 3.4, "C2*": 2.5, "CHCHCC*": 2.1, "Ti*": 1.9, "CCCHCHCC*": 0.28, "Ti(cyclo[CCHCHCHCHCH])*": 0.24}, "change_in_solids": {"Ti(s)": 0.7}}, {"dose": "H2", "gases_given_off_less_taken_up": {"H2(g)": -26, "CH4(g)": 14, "C2H4(g)": 0.21, "C6H6(g)": 0.15, "C2H2(g)": 0.061, "Ti(C6H6)2(g)": 0.0099}, "left_after_its_purge": {"TiCl2*": 3.4, "Ti*": 1.9, "C2*": 0.36, "CCCHCHCC*": 0.056}, "change_in_solids": {"Ti(s)": 0.22}}]}, "simulated_window_up_to_400_°C": {"rev-vdW-DF2": "none", "r²SCAN+rVV10": "none", "optB88-vdW": "none", "RPBE": "none", "agreement": "No functional has one.", "rev-vdW-DF2, if every adsorbate crowds every other": "none", "rev-vdW-DF2, if the steps whose tops weren't found have no barrier": "none", "rev-vdW-DF2, if a metal atom can join or leave the film with one halogen, as at a kink": "none", "self-limited growth, without the window's other conditions": {"rev-vdW-DF2": "300 to 400 °C", "r²SCAN+rVV10": "300 to 400 °C", "optB88-vdW": "300 to 400 °C", "RPBE": "none"}}}